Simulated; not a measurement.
{"formula": "CoAuSb6", "space_group": "C2/m", "property": "Mössbauer parameters", "of": {"nucleus": "197Au"}, "method": {"name": "r²SCAN+rVV10", "program": "dft", "known_error": "Those of linear gold(I) were 11 to 38% too small, and those of square-planar gold(III) up to 1.9 mm/s off, most of all where the measured one is near zero. These runs use the DFT code's usual PAW data, as the ground state did."}, "notes": ["The hyperfine field rests on the calculated magnetic order, leaves out its orbital and dipolar parts, which can be as large, and isn't given as a value. It has hardly been tested at this nucleus, and may be several times off.", "Spin–orbit coupling is left out, which can move the gradients at and beside Au and Sb. In our tests it moved some heavy elements' by next to nothing, and Bi's in Bi₂Se₃ by over half.", "The gradients are those of the magnetic state, whose order, uneven filling of the orbitals or slight distortion can give a site a gradient or an asymmetry that the structure's symmetry forbids.", "The remaining notes are on the crystal's structure and ground state.", "r²SCAN puts the magnetic metals Cr, Fe and Co too low in energy beside many of their compounds, so one that has been made can seem unstable, most of all where that element is among its competing phases."], "caution": "The crystal's structure or ground state is in some doubt; see the notes after the results.", "structure": {"cell": {"a": 13.199, "b": 9.315, "c": 9.394, "beta": 134.43}, "sites": [["Co", "4e", 0.25, 0.25, 0], ["Au", "4f", 0.25, 0.25, 0.5], ["Sb", "4i", 0.143, 0, 0.2919], ["Sb", "4i", 0.1718, 0, 0.0126], ["Sb", "8j", 0.0156, 0.345, 0.8588], ["Sb", "8j", 0.1539, 0.1582, 0.6698]], "relaxed_in": "r²SCAN+rVV10", "starting_structure": "a calculated one from the Alexandria database"}, "values": {"sites": {"Au": {"isomer_shift_mm_per_s": null, "quadrupole_splitting_mm_per_s": 0.3, "Vzz_1e21_V_per_m2": 2.68, "asymmetry": 0.6, "Vzz_axis": "at 89° to its shortest bond (to Sb)", "contact_hyperfine_field_T": null}}}, "ground_state": {"method": "r²SCAN+rVV10", "program": "dft", "energy_above_hull_meV_per_atom": 77, "magnetic_order": "ferromagnetic", "kind_of_order_is_decided_in_this_method": false}, "notes_on_the_results": {"notes": ["The parameters are for atoms at rest. Velocities are for the γ ray of 77.3 keV. The splitting has the sign of eQVzz, for the ground level's tabulated quadrupole moment Q of +547 mb (Stone, IAEA, INDC(NDS)-0833, 2021).", "At Au the isomer shift comes out as +2.31 mm/s.", "At Au, a coarser mesh of k-points changes the quadrupole splitting by 0.02 mm/s.", "At Au the calculation gives a contact hyperfine field of +15.0 T, counted as positive along the crystal's net spin moment.", "By Löwdin's projections in the DFT code, Au's d orbitals hold 9.55 electrons, and dxy + dx²−y² − (dxz + dyz)/2 − dz² is −0.04, with z along the axis of Vzz. These counts move charge from anions to cations, so they compare only between sites with like neighbours, and to about 0.03 electron. A positive imbalance makes Vzz more positive, but uneven p orbitals, which aren't counted, often outweigh it.", "The isomer shift is against a source in Pt, from the density at the nucleus by a straight line that is fitted to the measured shifts of 12 sites. It misses those by nearly a fifth of their range, so the shift isn't given as a value.", "The remaining notes are on the crystal's structure and ground state.", "The magnetic order is undecided, since the lowest states are too close to rank with confidence. DFT often gives a metal weak moments that the real one lacks, so this one's may not be real."]}, "run_times": {"this_property": ["r²SCAN+rVV10 single point with electric field gradients (16 atoms, 500 k-points, spin-polarised): 2.3 min on 16 vCPUs (Intel Xeon).", "r²SCAN+rVV10 single point with electric field gradients on a coarser k-mesh as a check (16 atoms, 6×6×6 k-mesh, spin-polarised): 2.1 min on 16 vCPUs (Intel Xeon).", "r²SCAN+rVV10 single point (16 atoms, 6×6×6 k-mesh, spin-polarised): 93 s on 16 vCPUs (AMD EPYC).", "Together these used 95 vCPU-minutes."]}}